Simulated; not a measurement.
{"formula": "Ca3Si4", "space_group": "P6_3/m", "property": "orbital make-up of the electronic states", "method": {"name": "r²SCAN, with Löwdin's projections of the states", "program": "our DFT code", "known_error": "In our tests on 61 crystals, our DFT code and VASP agreed within 0.05 eV on a centre and 1 point on a share nine times in ten, but another choice of orbitals often changes a share by 10 to 60% of itself, and typically moves a centre by 0.1 eV, or by 0.3 for an early metal's d and 0.7 for a metal's p."}, "notes": ["Our DFT code projects the states on free atoms' orbitals, made orthogonal by Löwdin's method, and our own script averages over energy, so counts and shares are approximate.", "A shell's centre is the mean energy of the middle 80% of its filled states, over all its element's atoms, and its marks are the means around their 10% and 90% points. Its count includes its share of the bonds, so a formally empty shell has one too.", "Energies are from the valence-band top, and states are counted down to −17 eV. A shell may have gaps between its marks, so its centre is a mean and needn't be a level. Weight in a distant band can pull a mark far out, and the centre too.", "The shares of the highest filled and the lowest empty state are means over any states that are degenerate with them. Those within 0.3 eV can differ, since a flatter band nearby can outweigh that state.", "The rest of the states lies in shells that aren't named, such as most elements' outer s, or in no orbital, as between the atoms. Most metals' empty p shells aren't projected on, so their neighbours' counts and shares take in part of that weight.", "The empty d shell of Ca is projected on for the shares, and not for the counts.", "The d shell of Ca is wide enough to take in part of the neighbours' states, so its weight in the filled states can be too high."], "caution": "The crystal's structure or ground state is in some doubt; see the notes after the results.", "values": {"filled_shells": {"Si 3p": {"electrons_per_atom": 3.5, "centre_eV": -2.51, "lower_mark_eV": -6.6, "upper_mark_eV": -0.5}}, "shares_within_0.3_eV_of_the_valence_band_top_percent": {"Si 3p": 65, "Ca 3d": 28, "the rest": 8}, "shares_within_0.3_eV_of_the_conduction_band_bottom_percent": {"Ca 3d": 50, "Si 3p": 28, "the rest": 22}, "shares_of_the_highest_filled_state_percent": {"Si 3p": 70, "Ca 3d": 22, "the rest": 8}, "shares_of_the_lowest_empty_state_percent": {"Ca 3d": 48, "Si 3p": 28, "the rest": 24}}, "structure": {"cell": {"a": 8.529, "c": 14.89}, "sites": [["Ca", "2a", 0, 0, 0.25], ["Ca", "2b", 0, 0, 0], ["Ca", "2c", "1/3", "2/3", 0.25], ["Ca", "12i", 0.0939, 0.4215, 0.5972], ["Si", "2d", "2/3", "1/3", 0.25], ["Si", "4f", "1/3", "2/3", 0.0579], ["Si", "6h", 0.3824, 0.0562, 0.25], ["Si", "12i", 0.0911, 0.3548, 0.1105]], "relaxed_in": "r²SCAN", "starting_structure": "a calculated one from the Materials Project"}, "ground_state": {"method": "r²SCAN", "program": "our DFT code", "energy_above_hull_meV_per_atom": 0, "magnetic_order": "none"}, "notes_on_the_results": {"notes": ["The remaining notes are on the crystal's structure and ground state.", "Learned potentials relaxed some other structures of this formula and put them higher, and DFT didn't calculate them, so one may still be lower.", "In r²SCAN, a gap as narrow as this crystal's is often half the real one, or less."]}, "run_times": {"this_property": ["Our DFT code, r²SCAN single point with density of states, 2 runs (42 atoms, 48 k-points, 256-point k-mesh for the density of states): 73 to 78 s each on 16 vCPUs (AMD EPYC).", "Of these, the runs added for the analysis of the shells (methods run: r²SCAN) used 21 vCPU-minutes.", "Of these, the runs added for the analysis of the band edges (methods run: r²SCAN) used 19 vCPU-minutes.", "A calculation may also rest on runs that weren't added for it."]}}